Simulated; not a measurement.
{"formula": "Re2O5(SO4)2", "space_group": "Pba2", "property": "band gap under pressure", "method": {"name": "r²SCAN+rVV10, from cells of slightly less and more volume with the shape and atoms relaxed, at 0 K", "program": "dft", "known_error": "In our tests of r²SCAN on nine mostly stiff crystals without moments, the gap's dE/d ln V was on average 1.0 eV from the measured one and its dE/dP 7 meV per GPa, though a soft crystal's error per GPa can be many times that."}, "notes": ["Its molecules, chains or layers are only weakly bound to one another, so the modulus, and any slope per GPa, is rough.", "The slopes leave out spin–orbit coupling, which can change them.", "The remaining notes are on the crystal's structure and ground state.", "The gap in r²SCAN+rVV10 is typically 20 to 30% too narrow, by our tests.", "With spin–orbit coupling a gap in r²SCAN+rVV10 is usually too narrow, so it needn't be nearer the real one than the gap without."], "caution": "Some of these results are doubtful; see the notes after them.", "structure": {"cell": {"a": 8.336, "b": 9.63, "c": 5.871}, "sites": [["Re", "4c", 0.1794, 0.1073, 0], ["S", "4c", 0.1358, 0.8244, 0.3337], ["O", "2a", 0, 0, 0.9217], ["O", "4c", 0.0375, 0.1463, 0.3068], ["O", "4c", 0.1101, 0.258, 0.8959], ["O", "4c", 0.159, 0.6868, 0.1973], ["O", "4c", 0.1808, 0.8062, 0.5639], ["O", "4c", 0.1929, 0.5506, 0.7995], ["O", "4c", 0.2328, 0.9294, 0.2096]], "relaxed_in": "r²SCAN+rVV10", "starting_structure": "a measured one from the Crystallography Open Database"}, "values": {"gap_slope_with_pressure_meV_per_GPa": -5.6, "gap_slope_with_log_volume_eV": 0.11, "least_direct_gap_slope_with_log_volume_eV": 0.11, "hydrostatic_bulk_modulus_GPa": 20.4}, "ground_state": {"method": "r²SCAN+rVV10", "program": "dft", "energy_above_hull_meV_per_atom": 0, "band_gap_eV": 2.86, "band_gap_with_spin_orbit_eV": 2.71, "magnetic_order": "none"}, "notes_on_the_results": {"notes": ["With 2% less and more volume (steps of 0.02 in ln V), and the shape and atoms relaxed, the pressure changes by +0.45 and −0.37 GPa, which is a bulk modulus of 20.4 GPa. Each 1% of volume changes a by 0.32%, b by 0.09% and c by 0.59%.", "The r²SCAN+rVV10 gap changes by −3 meV when squeezed and by +2 meV when stretched, so dE/d ln V is 0.11 eV and dE/dP is −5.6 meV per GPa.", "The least direct gap changes by −2 meV when squeezed and by +2 meV when stretched, so its dE/d ln V is 0.11 eV and its dE/dP is −5.2 meV per GPa.", "A slope of under 1 eV in the volume is within the method's error, so even its sign is unsure."]}, "run_times": {"this_property": ["r²SCAN+rVV10 relaxation in a fixed cell, 8 runs (34 atoms, 90 k-points): from 23 s (1 step) to 97 s (8 steps) on 16 vCPUs (AMD EPYC), summing to 7.5 min.", "r²SCAN+rVV10 single point with band energies, 3 runs (34 atoms, 24 k-points): from 26 s (bands at 54 k-points) to 27 s (bands at 55 k-points) on 16 vCPUs (AMD EPYC), summing to 79 s.", "Together these used 2.4 vCPU-hours."]}}